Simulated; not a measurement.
{"material": "amorphous SiO₂/largely crystalline HfO₂ with an oxide layer of 75% Gd and 25% Sr", "family": "dipole layers between amorphous silica and largely crystalline hafnia", "design": {"dopant": "Sr", "codopant": "Gd", "share": 75}, "added_cations_1e14_per_cm2": {"Gd": 5.44, "Sr": 1.81}, "method": "Learned potentials made this structure. NEP89 quenched the two films, and PET-MAD relaxed them, and then, with every mass set to 25 u, melted the middle of the stack at 5000 K, held it at 3200 K for 4.5 ps, cooled it to 1400 K in 9 ps and then to 100 K, and relaxed it. r²SCAN in VASP at 420 eV (PAW, Γ point, dipole correction) then relaxed it for up to 12 steps, towards 0.12 eV/Å. Atoms tagged 0 stayed where the potentials put them, and those tagged 2 moved as one body. A threshold shift is the vacuum step of a blank, which is the same stack with a layer of HfO₂, less this stack's. The learned potential is poor for open 4f shells, so it melted Y in place of Gd, and only the DFT relaxation tells the two apart. There Gd is trivalent, with its 4f electrons held in the core, so their levels are left out of the gap. Our DFT code has no PAW file of Eu, Gd or Yb with 4f in the core, so VASP calculated these cells. The undoped ones are our DFT code's.", "check_against_measurements": "This method missed its check: for six elements, differences between mean shifts were 0.32 V off, where 0.25 was allowed and predicting no change gives 0.44. That supports a large change's direction, and not its size. The other quantities are unchecked. Measured with Gd alone, in other stacks: about −0.35 V from a cap of unknown dose, though +0.11 V without the gate's silicon overlayer (Caraveo-Frescas et al., Applied Physics Letters, 2012). Measured with Sr alone, in other stacks: the most negative of five caps of unknown dose (Kirsch et al., Applied Physics Letters, 2008), whose shifts were 0.25 to 0.6 V in size (Sivasubramani et al., VLSI Symposium 2007).", "limits": "There is no silicon channel, gate metal or fixed charge, and the layer was put at the interface by hand. The potentials have no explicit long-range electrostatics. PET-MAD's energies favour large dipoles more than r²SCAN's do, so it probably exaggerates differences between layers. The slab's free faces can set its gap. The melt's height is fixed by an assumed volume for each oxide, which the added thickness mostly repeats.", "note": "This is one small glass. Its step scatters from glass to glass by 0.6 to 1.2 V, depending on the layer, so only the mean of many is a prediction. A state's shares are of its weight inside VASP's PAW spheres, and another division would give other shares.", "zero_of_the_shifts": "The blank only adds HfO₂ to HfO₂, which should shift nothing, yet its vacuum step lies 0.26 ± 0.05 V from that of the stack with no layer, for an unknown cause. So the zero of these shifts is unsure by about that much, and those from the blank were mostly more negative than the measured ones.", "threshold_shift_of_all_cells_V": {"mean": -0.618, "standard_error": 0.074, "cells": 128, "mean_from_the_stack_with_no_layer": -0.353}, "r2SCAN": {"vacuum_step_hafnia_less_silica_eV": -0.26, "slab_gap_eV": 3.863, "highest_filled_state_shares": {"O": 0.94, "Si": 0.0, "Hf": 0.06, "Sr": 0.0, "Gd": 0.0}, "lowest_empty_state_shares": {"O": 0.24, "Si": 0.0, "Hf": 0.64, "Sr": 0.01, "Gd": 0.11}, "threshold_shift_V": -0.911, "largest_force_left_eV_per_angstrom": 0.266, "dopants": {"Gd": {"effective_coordination_number": 5.33, "oxygen_bond_angstrom": 2.3, "share_of_its_oxygens_on_Si": 0.36, "share_of_its_oxygens_on_Hf": 0.68}, "Sr": {"effective_coordination_number": 4.53, "oxygen_bond_angstrom": 2.558, "share_of_its_oxygens_on_Si": 0.33, "share_of_its_oxygens_on_Hf": 0.67}}, "Si_O_Si_bridges": 45, "oxygens_on_one_Si": 7, "O_O_bonds": 0}, "structure_from_the_learned_potentials": {"cell_angstrom": [10.5, 10.5, 29.0], "elements": "O O O O O Si Si O O O O O O O Si O O Si O O O Si Si Si Si O O Si O O O Si O Si O O O O O O O Si O O O Si O Si O O Si Si O O Si O Si O O Si Si O O O Si O Si O O Si O Si Hf Hf Hf Hf Hf O O O O Hf O O Hf O Hf Hf Hf O O O O Hf O Hf O O O O O O O O O O O O O O O Hf Hf O Hf O Hf O O O Hf O Hf O O O O Hf O Hf O Hf Hf Hf O O O O O O O O O Hf O O Sr Sr Gd Gd O Gd O O Gd O Gd O O O Gd O O", "tags": "1110111100111110000111101000101100000110110110000100000100101100011000012121212121222121221112221112222122112112122122121111221111112122122122111111111111111111111", "positions_angstrom": [[3.883, 9.913, 11.959], [2.358, 8.156, 10.579], [2.226, 4.39, 9.997], [6.349, 4.383, 5.675], [6.874, 9.176, 8.86], [3.504, 8.287, 11.738], [2.786, 3.686, 11.429], [4.754, 7.438, 11.187], [3.03, 7.819, 6.027], [0.044, 4.913, 8.406], [10.394, 0.445, 9.774], [7.069, 3.217, 12.445], [7.925, 0.538, 10.422], [6.91, 6.184, 12.212], [3.616, 0.954, 11.012], [4.617, 9.996, 6.196], [5.6, 1.878, 5.681], [1.66, 4.864, 8.462], [2.139, 3.711, 7.43], [2.872, 7.812, 13.109], [7.692, 1.064, 13.751], [5.764, 2.896, 11.522], [2.491, 9.159, 9.299], [7.954, 4.515, 5.939], [6.336, 7.204, 11.101], [3.749, 8.804, 8.376], [10.024, 2.492, 7.361], [2.183, 3.877, 5.809], [6.313, 2.967, 9.986], [4.959, 3.397, 7.755], [2.148, 4.386, 12.753], [6.484, 6.44, 13.801], [3.728, 3.622, 5.379], [8.817, 10.15, 6.076], [9.662, 0.844, 5.344], [1.021, 2.878, 5.213], [1.15, 9.013, 8.374], [9.466, 1.89, 11.978], [6.646, 6.738, 9.562], [2.187, 6.271, 7.867], [5.317, 5.49, 14.359], [8.348, 2.407, 13.106], [5.723, 0.973, 8.154], [9.24, 8.706, 9.885], [2.624, 0.096, 9.966], [6.803, 7.678, 8.226], [1.872, 5.429, 5.4], [10.202, 9.527, 8.858], [5.679, 7.827, 7.057], [4.453, 3.89, 11.751], [5.149, 3.364, 6.127], [10.038, 2.383, 5.733], [9.385, 9.998, 7.577], [8.171, 4.303, 7.555], [5.798, 0.552, 6.572], [3.998, 1.998, 9.753], [9.48, 3.697, 8.303], [8.848, 3.365, 5.193], [10.092, 7.668, 13.631], [4.233, 8.568, 6.862], [7.793, 9.458, 10.141], [9.184, 2.913, 9.683], [7.244, 10.468, 6.192], [8.555, 5.945, 5.423], [9.135, 7.288, 6.142], [0.355, 7.278, 16.333], [5.288, 2.334, 8.893], [8.223, 7.359, 7.501], [0.26, 7.228, 6.32], [1.817, 6.752, 6.355], [8.934, 8.699, 5.341], [9.298, 1.469, 10.415], [0.842, 1.366, 23.371], [1.768, 5.833, 17.287], [3.437, 3.117, 22.286], [1.932, 8.204, 19.791], [8.685, 6.617, 22.262], [8.384, 10.268, 20.06], [2.32, 4.865, 21.99], [2.632, 5.997, 15.412], [7.565, 4.868, 21.978], [1.316, 2.554, 17.731], [4.808, 3.121, 23.759], [7.25, 10.111, 23.796], [6.102, 1.365, 23.382], [9.797, 1.884, 17.668], [3.438, 6.618, 22.283], [6.418, 9.27, 16.858], [8.683, 10.116, 22.262], [1.994, 3.114, 23.807], [6.117, 5.364, 18.773], [8.828, 3.229, 20.088], [3.515, 2.412, 17.742], [6.102, 4.866, 23.379], [10.052, 3.116, 23.738], [0.846, 4.864, 23.372], [2.527, 9.475, 15.434], [3.666, 5.266, 17.91], [8.212, 7.881, 17.284], [4.847, 1.373, 21.8], [4.847, 8.367, 21.799], [7.251, 6.617, 23.793], [1.992, 6.617, 23.799], [7.654, 0.332, 17.474], [7.566, 8.366, 21.975], [10.094, 1.37, 21.781], [6.3, 2.061, 19.182], [5.409, 7.431, 16.778], [10.095, 8.37, 21.783], [1.005, 6.369, 19.193], [6.26, 3.641, 16.692], [6.104, 8.364, 23.377], [5.165, 3.513, 18.222], [7.25, 3.118, 23.795], [0.846, 8.368, 23.37], [3.482, 6.927, 20.165], [3.435, 10.12, 22.282], [4.806, 10.12, 23.754], [6.376, 8.557, 19.008], [1.991, 10.117, 23.803], [8.618, 8.39, 19.197], [8.811, 6.655, 20.092], [8.313, 1.566, 19.095], [10.231, 9.851, 15.538], [10.053, 6.618, 23.737], [4.806, 6.618, 23.759], [0.18, 8.973, 18.788], [4.81, 6.819, 18.653], [3.235, 9.829, 20.118], [9.148, 8.034, 15.268], [1.773, 0.582, 17.263], [10.032, 4.907, 19.598], [8.683, 3.117, 22.263], [3.637, 0.663, 16.29], [2.319, 1.369, 21.988], [10.094, 4.865, 21.785], [2.637, 7.948, 17.824], [2.321, 8.37, 21.989], [4.845, 4.871, 21.8], [4.91, 10.416, 17.71], [10.05, 10.122, 23.736], [7.566, 1.366, 21.984], [9.338, 4.997, 17.757], [1.12, 9.169, 16.911], [1.334, 4.009, 16.39], [5.092, 9.967, 15.294], [0.258, 5.236, 14.097], [1.087, 9.48, 13.322], [5.335, 10.457, 19.776], [3.603, 4.162, 14.51], [7.046, 8.716, 11.401], [7.461, 5.482, 16.954], [3.7, 2.067, 14.955], [1.116, 3.663, 19.276], [6.089, 10.109, 13.389], [2.552, 2.045, 11.703], [3.928, 7.722, 15.065], [5.184, 1.376, 11.86], [7.645, 9.411, 15.15], [9.151, 3.101, 14.31], [8.788, 1.023, 15.765], [7.799, 6.384, 14.813], [5.802, 7.919, 13.744]]}, "structure_after_r2SCAN": {"cell_angstrom": [10.5, 10.5, 29.0], "elements": "O O O O O Si Si O O O O O O O Si O O Si O O O Si Si Si Si O O Si O O O Si O Si O O O O O O O Si O O O Si O Si O O Si Si O O Si O Si O O Si Si O O O Si O Si O O Si O Si Hf Hf Hf Hf Hf O O O O Hf O O Hf O Hf Hf Hf O O O O Hf O Hf O O O O O O O O O O O O O O O Hf Hf O Hf O Hf O O O Hf O Hf O O O O Hf O Hf O Hf Hf Hf O O O O O O O O O Hf O O Sr Sr Gd Gd O Gd O O Gd O Gd O O O Gd O O", "tags": "1110111100111110000111101000101100000110110110000100000100101100011000012121212121222121221112221112222122112112122122121111221111112122122122111111111111111111111", "positions_angstrom": [[3.728, 9.952, 11.934], [2.23, 8.184, 10.521], [2.166, 4.442, 10.004], [6.349, 4.383, 5.675], [6.882, 9.175, 8.845], [3.335, 8.33, 11.709], [2.704, 3.76, 11.468], [4.596, 7.537, 11.082], [3.03, 7.819, 6.027], [0.044, 4.913, 8.406], [10.362, 0.45, 9.784], [6.947, 3.249, 12.44], [7.893, 0.516, 10.424], [6.59, 6.158, 12.182], [3.498, 1.01, 10.98], [4.617, 9.996, 6.196], [5.6, 1.878, 5.681], [1.66, 4.864, 8.462], [2.139, 3.711, 7.43], [2.564, 7.843, 13.003], [7.514, 0.994, 13.588], [5.65, 2.94, 11.506], [2.479, 9.181, 9.272], [7.954, 4.515, 5.939], [6.166, 7.223, 11.051], [3.749, 8.804, 8.376], [10.024, 2.492, 7.361], [2.183, 3.877, 5.809], [6.275, 2.935, 9.994], [4.959, 3.397, 7.755], [2.067, 4.416, 12.803], [6.061, 6.464, 13.718], [3.728, 3.622, 5.379], [8.817, 10.15, 6.076], [9.662, 0.844, 5.344], [1.021, 2.878, 5.213], [1.15, 9.013, 8.374], [9.372, 1.912, 11.971], [6.56, 6.736, 9.537], [2.187, 6.271, 7.867], [4.901, 5.548, 14.335], [8.191, 2.371, 13.06], [5.723, 0.973, 8.154], [9.232, 8.709, 9.895], [2.57, 0.126, 9.906], [6.803, 7.678, 8.226], [1.872, 5.429, 5.4], [10.202, 9.527, 8.858], [5.679, 7.827, 7.057], [4.372, 3.952, 11.628], [5.149, 3.364, 6.127], [10.038, 2.383, 5.733], [9.385, 9.998, 7.577], [8.171, 4.303, 7.555], [5.798, 0.552, 6.572], [3.944, 1.988, 9.695], [9.48, 3.697, 8.303], [8.848, 3.365, 5.193], [9.657, 7.622, 13.583], [4.233, 8.568, 6.862], [7.765, 9.436, 10.157], [9.156, 2.909, 9.67], [7.244, 10.468, 6.192], [8.555, 5.945, 5.423], [9.135, 7.288, 6.142], [-0.183, 7.29, 16.304], [5.257, 2.323, 8.892], [8.223, 7.359, 7.501], [0.26, 7.228, 6.32], [1.817, 6.752, 6.355], [8.934, 8.699, 5.341], [9.248, 1.468, 10.409], [0.073, 1.506, 23.216], [1.158, 5.838, 17.326], [2.668, 3.257, 22.131], [1.273, 8.334, 19.678], [7.916, 6.756, 22.108], [7.691, 10.37, 19.947], [1.551, 5.005, 21.835], [2.12, 6.07, 15.474], [6.796, 5.007, 21.823], [0.739, 2.622, 17.583], [4.038, 3.261, 23.604], [6.481, 10.251, 23.641], [5.333, 1.505, 23.227], [9.252, 1.946, 17.651], [2.669, 6.758, 22.128], [5.907, 9.327, 16.805], [7.914, 10.256, 22.107], [1.225, 3.254, 23.652], [5.456, 5.432, 18.759], [8.163, 3.354, 19.957], [2.88, 2.489, 17.69], [5.333, 5.006, 23.224], [9.283, 3.256, 23.583], [0.077, 5.004, 23.218], [2.037, 9.467, 15.348], [3.044, 5.328, 17.941], [7.662, 7.973, 17.218], [4.078, 1.513, 21.646], [4.078, 8.507, 21.644], [6.482, 6.756, 23.639], [1.224, 6.757, 23.645], [7.084, 0.412, 17.39], [6.797, 8.506, 21.82], [9.325, 1.51, 21.626], [5.706, 2.177, 19.019], [4.924, 7.424, 16.763], [9.326, 8.51, 21.628], [0.278, 6.55, 19.109], [5.244, 3.853, 16.526], [5.334, 8.504, 23.223], [4.474, 3.623, 18.238], [6.481, 3.258, 23.641], [0.077, 8.507, 23.215], [2.788, 7.041, 20.058], [2.666, 10.26, 22.127], [4.037, 10.26, 23.599], [5.783, 8.599, 18.935], [1.222, 10.257, 23.648], [8.05, 8.504, 19.105], [8.105, 6.758, 19.961], [7.705, 1.665, 18.997], [9.769, 9.8, 15.4], [9.284, 6.758, 23.582], [4.037, 6.758, 23.604], [-0.42, 9.113, 18.64], [4.202, 6.92, 18.636], [2.548, 9.975, 19.987], [8.686, 8.003, 15.205], [1.182, 0.636, 17.073], [9.307, 5.049, 19.456], [7.914, 3.257, 22.108], [3.096, 0.632, 16.202], [1.55, 1.509, 21.833], [9.325, 5.005, 21.63], [2.071, 8.004, 17.766], [1.552, 8.51, 21.834], [4.076, 5.011, 21.645], [4.344, 10.437, 17.644], [9.281, 10.262, 23.581], [6.797, 1.506, 21.83], [8.587, 5.075, 17.642], [0.615, 9.188, 16.795], [0.844, 4.035, 16.232], [4.613, 9.949, 15.251], [0.044, 5.23, 14.011], [0.655, 9.401, 13.195], [4.754, 10.522, 19.729], [3.287, 4.156, 14.887], [6.966, 8.678, 11.373], [6.697, 5.629, 16.838], [3.252, 1.988, 14.874], [0.504, 4.012, 18.915], [5.752, 10.146, 13.378], [2.441, 2.114, 11.627], [3.483, 7.728, 15.012], [5.034, 1.43, 11.848], [7.18, 9.428, 15.121], [8.918, 3.019, 14.331], [8.393, 1.001, 15.705], [7.34, 6.433, 14.758], [5.395, 7.942, 13.627]]}, "run_times": ["melt and quench of 2 cells with the learned potential PET-MAD, 64 runs (163 atoms): 2,127 to 6,183 s each on 4 vCPUs (AMD EPYC, Intel Xeon).", "r²SCAN relaxation in VASP, 128 runs (163 atoms): 764 to 6,133 s each on 16 vCPUs (AMD EPYC, Intel Xeon).", "HSE06 single point in VASP, 4 runs (163 atoms): 1,410 to 1,821 s each on 16 vCPUs (AMD EPYC, Intel Xeon)."]}